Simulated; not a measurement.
{"formula": "RbClO3", "space_group": "R3m", "property": "relaxed structure and ground state", "method": {"name": "vdW-DF3-opt2", "program": "VASP 6.6.1", "in_general": "The crystal is relaxed with density functional theory in VASP, a plane-wave PAW code, using vdW-DF3-opt2, a nonlocal van der Waals functional, with spin. DFT starts from a learned potential's guess (PET-MAD or PET-OMat) where that lies near the starting structure, and from the starting structure too where the guess goes far. A few collinear magnetic orders are tried wherever a moment survives, and the relaxation keeps the starting symmetry unless such an order lowers it. All this is at 0 K, for perfectly ordered crystals, without zero-point energy, spin–orbit coupling or a Hubbard U. VASP gives the energies, forces and stresses, and our own optimiser moves the atoms and the cell, with the stress corrected for the finite cutoff."}, "structure": {"cell": {"a": 6.023, "c": 8.027}, "sites": [["Rb", "3a", 0, 0, 0], ["Cl", "3a", 0, 0, 0.4648], ["O", "9b", 0.134, 0.866, 0.3924]], "relaxed_in": "vdW-DF3-opt2", "starting_structure": "a measured one from the Crystallography Open Database", "before_relaxation": {"space_group": "R3m", "cell": {"a": 6.092, "c": 8.173}, "sites": [["Rb", "3a", 0, 0, 0], ["Cl", "3a", 0, 0, 0.4668], ["O", "9b", 0.1296, 0.8704, 0.3981]]}}, "values": {"volume_Å3_per_atom": 16.81, "density_g_per_cm3": 3.34, "formation_energy_eV_per_atom": -0.876, "band_gap_eV": 4.99, "least_direct_gap_eV": 4.99, "magnetic_order": "none"}, "measured": ["Measured at an unlisted temperature: a = 6.092 Å and c = 8.173 Å (Brunton, Materials Research Bulletin 8, 791, 1973; COD 1524107). The relaxed volume is 4.0% smaller. In the measured cell, the relaxed fractional coordinates put every atom within 0.05 Å of its measured place."], "notes_on_the_results": {"notes": ["Relaxed RbClO₃: space group R3m, 5 atoms in the primitive cell, 16.81 Å³ per atom, 3.34 g/cm³", "Neighbours: Rb has 12 O (3 at 3.03, 6 at 3.07 and 3 at 3.45 Å) [distorted RbO₁₂ cuboctahedron]. Cl has 3 O at 1.51 Å. O has 1 Cl at 1.51 Å and 4 Rb (1 at 3.03, 2 at 3.07 and 1 at 3.45 Å). The shortest Rb–Cl distance is 3.63 Å.", "Formation energy: −0.876 eV per atom, from bcc Rb (space group Im-3m), Cl₂ molecules and O₂ molecules.", "Magnetism: no moments survive from a start with parallel spins.", "Band gap (vdW-DF3-opt2): 4.99 eV, direct, at the zone-boundary point k = (0, 0, 1.5). Here k is in the reciprocal axes of the conventional cell."]}, "run_times": {"this_calculation": ["VASP, vdW-DF3-opt2 single point, 2 runs (5 atoms): 17 s (54 k-points, spin-polarised, light settings) and 17 s (256 k-points) on 16 vCPUs.", "The learned potential PET-OMat, finite-difference Hessian to precondition DFT's relaxation (5 atoms): 12 s on 4 vCPUs (Intel Xeon).", "VASP, vdW-DF3-opt2 relaxation (5 atoms, 54 k-points, 3 steps): 39 s on 16 vCPUs (Intel Xeon).", "VASP, vdW-DF3-opt2 single point with band energies (5 atoms, 108 k-points, bands at 103 k-points): 35 s on 16 vCPUs (Intel Xeon).", "Together these used 30 vCPU-minutes."]}}